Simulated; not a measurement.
{"formula": "SrP2", "space_group": "P2_1/c", "property": "point defect", "of": {"defect": "O on P's site", "site": ["P", "4e", 0.2912, 0.6319, 0.9345]}, "method": {"name": "HSE06 supercell at one k-point, with the atoms held where r²SCAN left them after a search in PBEsol, and corrected for its size", "program": "VASP 6.6.1, with our DFT code for the band gap and the permittivities, and pydefect 0.10.1 for the correction", "known_error": "Twenty donors' levels were 0.13 eV from measured ones on average, but the eight deeper than 0.1 eV were 0.3 off and the worst 1.2."}, "notes": ["Charges from +1 to −1 were calculated, in a supercell of 54 atoms whose images lie 9.9 Å apart. There, at one mean-value k-point, away from Γ, VASP relaxed twelve defect structures with PBEsol, and then, with r²SCAN, the best at each charge that the defect held. A relaxation stops, often at its first step in the second functional, once it is predicted to gain under 4 meV more in the first or 8 meV in the second, and that gain is counted. One that runs out of steps may have up to 50 meV left. The size correction (after Kumagai and Oba) uses a static permittivity of 13.2 to 17.2 by axis. Of three sites it is on the one that is lowest at a charge of +1, by 0.06 and 0.14 eV in PBEsol. Its other charges were started only there, and on another site its levels may differ.", "Only the nearest neighbours are listed, so longer bonds may be left out."], "caution": "Some of these results are doubtful; see the notes after them.", "values": {"host_band_gap_eV": 1.45, "stable_charges": null, "transition_levels": [{"charges": "+1/-1", "above_valence_band_eV": null, "below_conduction_band_eV": null}]}, "structure": {"cell": {"a": 6.152, "b": 11.947, "c": 7.499, "beta": 126.8}, "sites": [["Sr", "2a", 0, 0, 0], ["Sr", "4e", 0.2907, 0.1667, 0.6869], ["P", "4e", 0.1609, 0.6932, 0.3326], ["P", "4e", 0.2912, 0.6319, 0.9345], ["P", "4e", 0.4309, 0.6017, 0.2831]], "relaxed_in": "r²SCAN", "starting_structure": "a calculated one from the Materials Project"}, "ground_state": {"method": "r²SCAN", "program": "our DFT code", "energy_above_hull_meV_per_atom": 0, "magnetic_order": "none"}, "notes_on_the_results": {"notes": ["VASP then ran HSE06 on two of the defect's structures and on the perfect cell, with the atoms held. Those are the states that were stable in r²SCAN or might become so, and the hybrid hasn't tested any other charge. The valence-band top is the perfect cell's highest level, moved by r²SCAN's step from its k-point to the true top, and the gap of 1.5 eV is HSE06's by our DFT code.", "As the Fermi level rises through the gap, the defect's charge seems to go from +1 to −1. (+1/−1) isn't settled: at a charge of 0, the search for a trapped hole found only one that is spread over many atoms, whose depth this method can't give. Whatever that state's energy, the charges +1 and −1 cross 0.68 eV above the valence-band top and 0.77 eV below the conduction-band bottom, so the acceptor level is at least that deep. The charge of +1 may not be stable at all, since the state at a charge of 0 may lie lower.", "Counting from the valence-band top, the study from r²SCAN's energies, in the same gap, has (+1/−1) unsettled at 0.66 eV.", "At a charge of +1, it has 1 P at 1.63 Å, where P had 2 P at 2.21 to 2.24 Å (of which 1 P is now 3.11 Å away), and lies 1.4 Å off the site, and one P atom has moved 1.2 Å towards the defect's site. At a charge of −1, it has 1 P at 1.66 Å, where P had 2 P at 2.21 to 2.24 Å (of which 1 P is now 3.08 Å away), and lies 1.5 Å off the site, and one Sr atom has moved 0.8 Å towards the defect's site.", "At a charge of +1, HSE06 leaves a force of 0.8 eV/Å, net of any in the perfect cell, on an atom, so that state might gain up to some tenths of an eV by relaxing.", "The remaining notes are on the crystal's structure and ground state.", "At its size, the gap in r²SCAN is typically 20 to 40% too narrow, by our tests, and can be under half the real one."]}, "run_times": {"this_property": ["Our DFT code, r²SCAN single point (18 atoms, 20 k-points): 11 s on 4 vCPUs (AMD EPYC).", "Our DFT code, HSE06 single point with band energies (18 atoms, 40 k-points, bands at 5 k-points): 1.8 min on 32 vCPUs (AMD EPYC).", "Our DFT code, r²SCAN single point with band energies (18 atoms, 48 k-points, bands at 4 k-points): 16 s on 4 vCPUs (AMD EPYC).", "Our DFT code, r²SCAN DFPT Γ-point phonons, permittivity and Born charges with their ground state (18 atoms, 60 k-points, further k-points of its own for the field's response): 1.9 min on 16 vCPUs (AMD EPYC).", "pydefect, finite-size charge corrections, 13 runs: 2 to 3 s each on 4 vCPUs, summing to 30 s.", "Its runs, timed or not, include those on the perfect crystal, and the semilocal search for the defect's structures."]}}